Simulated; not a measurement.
{"formula": "La3NbSb5", "space_group": "P6_3/mcm", "property": "Bader charges", "method": {"name": "r²SCAN+rVV10, with Bader's analysis of the density", "program": "our DFT code", "known_error": "In our tests on over 100 crystals, our DFT code's and VASP's mean charges of an element differed by 0.01 e in the median, and by about 0.3 e at most, in perchlorates, where our DFT code's match a calculation with all the electrons."}, "notes": ["Sites are numbered by element in the order of the structure's list, and are given only where an element's atoms differ by 0.05 e or more.", "A Bader charge is not an oxidation state: in a salt it's usually smaller, and in an alloy it also counts how the atoms share the space.", "Our own script averages the atoms' charges, and gives any maximum of the density on a bond between two like atoms of a non-metal or metalloid to those atoms.", "Electrons between the atoms, as in an electride, count as an atom's unless the density has a maximum there.", "The values leave out spin–orbit coupling."], "structure": {"cell": {"a": 9.585, "c": 6.253}, "sites": [["La", "6g", 0.3823, 0, 0.25], ["Nb", "2b", 0, 0, 0], ["Sb", "4d", "1/3", "2/3", 0], ["Sb", "6g", 0.7456, 0, 0.25]], "relaxed_in": "r²SCAN+rVV10", "starting_structure": "a calculated one from the Alexandria database"}, "values": {"mean_charges_e": {"La": 1.47, "Nb": 0.94, "Sb": -1.07}, "charges_of_unlike_sites_e": {"Sb1": -0.97, "Sb2": -1.14}, "mean_basin_volumes_Å3": {"La": 22.7, "Nb": 17.1, "Sb": 32.7}}, "ground_state": {"method": "r²SCAN+rVV10", "program": "our DFT code", "energy_above_hull_meV_per_atom": 42, "magnetic_order": "none"}, "run_times": {"this_property": ["Our DFT code, r²SCAN+rVV10 single point with Bader charges (18 atoms, 216 k-points): 15 s on 16 vCPUs (AMD EPYC)."]}}